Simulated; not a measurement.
{"material": "amorphous SiO₂/largely crystalline HfO₂ with an oxide layer of 75% Ge and 25% Pm", "family": "dipole layers between amorphous silica and largely crystalline hafnia", "design": {"dopant": "Ge", "codopant": "Pm", "share": 25}, "added_cations_1e14_per_cm2": {"Ge": 5.44, "Pm": 1.81}, "method": "Learned potentials made this structure. NEP89 quenched the two films, and PET-MAD relaxed them, and then, with every mass set to 25 u, melted the middle of the stack at 5000 K, held it at 3200 K for 4.5 ps, cooled it to 1400 K in 9 ps and then to 100 K, and relaxed it. r²SCAN in our DFT code at 500 eV (PAW, Γ point, dipole correction) then relaxed it for up to 12 steps, towards 0.12 eV/Å. Atoms tagged 0 stayed where the potentials put them, and those tagged 2 moved as one body. The undoped stacks' and crystalline oxides' values were calculated beforehand in our DFT code, with the same PAW files. A threshold shift is the vacuum step of a blank, which is the same stack with a layer of HfO₂, less this stack's. The learned potential is poor for open 4f shells, so it melted La in place of Pm, and only the DFT relaxation tells the two apart. There Pm is trivalent, with its 4f electrons held in the core, so their levels are left out of the gap.", "check_against_measurements": "This method missed its check: for six elements, differences between mean shifts were 0.32 V off, where 0.25 was allowed and predicting no change gives 0.44. That supports a large change's direction, and not its size. The other quantities are unchecked. No measured shift was compared for Ge. No measured shift was compared for Pm.", "limits": "There is no silicon channel, gate metal or fixed charge, and the layer was put at the interface by hand. The potentials have no explicit long-range electrostatics. PET-MAD's energies favour large dipoles more than r²SCAN's do, so it probably exaggerates differences between layers. The slab's free faces can set its gap. The melt's height is fixed by an assumed volume for each oxide, which the added thickness mostly repeats.", "note": "This is one small glass. Its step scatters from glass to glass by 0.6 to 1.2 V, depending on the layer, so only the mean of many is a prediction. A state's shares are as our DFT code divides it among the atoms, and another division would give other shares.", "caution": "Some of these results are doubtful; see the notes after them.", "zero_of_the_shifts": "The blank only adds HfO₂ to HfO₂, which should shift nothing, yet its vacuum step lies 0.26 ± 0.05 V from that of the stack with no layer, for an unknown cause. So the zero of these shifts is unsure by about that much, and those from the blank were mostly more negative than the measured ones. This layer's mean shift is negative from the blank and positive from the stack with no layer, so the calculation doesn't show which way it moves a threshold.", "threshold_shift_of_all_cells_V": {"mean": -0.128, "standard_error": 0.075, "cells": 126, "mean_from_the_stack_with_no_layer": 0.147}, "r2SCAN": {"vacuum_step_hafnia_less_silica_eV": -0.555, "slab_gap_eV": 3.135, "highest_filled_state_shares": {"O": 0.96, "Si": 0.01, "Hf": 0.01, "Ge": 0.02, "Pm": 0.0}, "lowest_empty_state_shares": {"O": 0.59, "Si": 0.12, "Hf": 0.0, "Ge": 0.28, "Pm": 0.0}, "threshold_shift_V": -0.741, "largest_force_left_eV_per_angstrom": 0.169, "dopants": {"Ge": {"effective_coordination_number": 4.15, "oxygen_bond_angstrom": 1.783, "share_of_its_oxygens_on_Si": 0.33, "share_of_its_oxygens_on_Hf": 0.43}, "Pm": {"effective_coordination_number": 4.02, "oxygen_bond_angstrom": 2.221, "share_of_its_oxygens_on_Si": 0.44, "share_of_its_oxygens_on_Hf": 0.44}}, "Si_O_Si_bridges": 42, "oxygens_on_one_Si": 12, "O_O_bonds": 0}, "structure_from_the_learned_potentials": {"cell_angstrom": [10.5, 10.5, 29.0], "elements": "O O Si O O O O Si O O O Si O O O Si O Si Si O O O O O O O Si O Si Si O O O Si O O Si O Si O Si O O O O Si O O Si O Si O O O O Si O O Si O O Si Si O O Si Si O Si Si O O O O Hf O O O O O O O O O Hf Hf O Hf Hf O O Hf O Hf O O O Hf O Hf Hf O O O O O O Hf Hf O O O Hf Hf O O Hf O Hf O O Hf O O O Hf O O O O Hf Hf O Hf O O O Hf O O O O Hf Hf O Ge O O O Ge O O O O Ge O O O Ge O O O Ge O Pm Ge Pm", "tags": "10001001100001100100101100100110101011111001100111110011100001001111001122121112221222121112211211212121222122111212121122221221111222112111212111111111111111111111111", "positions_angstrom": [[6.426, 9.12, 9.846], [10.329, 9.98, 5.403], [3.38, 1.358, 6.106], [6.757, 5.049, 8.3], [0.937, 9.389, 9.722], [6.169, 8.656, 5.603], [4.841, 9.188, 7.785], [3.52, 8.63, 11.754], [3.73, 7.006, 11.605], [3.032, 5.545, 5.178], [8.821, 7.913, 5.479], [7.364, 7.682, 6.146], [7.902, 3.769, 6.331], [8.048, 7.19, 10.268], [3.372, 2.143, 10.684], [0.332, 0.782, 6.222], [10.494, 8.426, 7.511], [4.055, 2.145, 9.181], [10.331, 9.633, 8.601], [9.469, 2.91, 8.327], [9.399, 5.037, 10.171], [4.723, 3.605, 8.927], [3.828, 9.313, 10.261], [5.34, 0.945, 9.504], [10.488, 4.592, 6.623], [1.016, 7.548, 5.212], [10.094, 3.684, 9.639], [3.54, 8.05, 5.84], [9.413, 3.357, 6.767], [4.692, 5.738, 11.806], [7.97, 0.9, 11.241], [0.295, 0.471, 7.825], [10.125, 2.489, 10.785], [10.304, 8.426, 5.881], [5.691, 5.811, 13.043], [1.853, 0.997, 5.786], [0.569, 9.0, 11.246], [3.862, 4.348, 11.88], [3.984, 2.768, 12.213], [6.992, 3.237, 10.14], [9.512, 1.277, 11.725], [9.912, 2.078, 5.899], [6.963, 6.157, 5.843], [5.621, 5.589, 10.486], [1.001, 4.341, 9.078], [3.625, 4.202, 5.944], [1.872, 6.428, 7.344], [1.94, 8.889, 12.065], [7.728, 8.364, 9.247], [5.588, 3.072, 16.153], [6.015, 4.392, 9.524], [10.262, 10.347, 11.746], [3.558, 1.579, 7.713], [3.666, 2.724, 5.255], [3.093, 5.432, 16.813], [5.043, 9.684, 9.309], [3.531, 2.603, 13.752], [4.324, 0.111, 5.639], [2.386, 6.914, 5.86], [5.187, 4.408, 6.312], [7.48, 7.823, 7.746], [6.346, 6.392, 14.399], [4.714, 9.126, 6.184], [2.556, 3.998, 7.168], [6.686, 7.959, 14.174], [9.19, 6.388, 11.114], [4.561, 6.059, 16.889], [5.487, 2.068, 12.172], [6.7, 4.818, 6.689], [1.29, 4.928, 7.579], [7.439, 5.458, 15.047], [8.835, 9.566, 9.186], [6.36, 5.717, 23.758], [1.109, 8.471, 21.997], [1.388, 6.304, 16.284], [1.101, 5.743, 21.806], [9.862, 7.079, 20.007], [2.497, 1.781, 19.395], [1.14, 4.08, 18.352], [4.613, 8.473, 21.985], [4.612, 0.498, 21.8], [6.36, 0.467, 23.753], [1.05, 9.6, 18.282], [2.857, 5.718, 23.752], [9.862, 9.591, 22.295], [8.108, 1.754, 23.39], [2.995, 4.508, 19.952], [8.108, 7.003, 23.387], [1.022, 0.485, 19.736], [10.087, 1.807, 19.191], [8.885, 5.793, 12.542], [4.609, 1.756, 23.384], [4.608, 3.222, 21.995], [4.577, 0.834, 19.677], [6.36, 4.57, 20.13], [9.859, 8.156, 23.822], [6.564, 8.91, 16.444], [8.163, 0.842, 19.566], [6.357, 8.158, 23.809], [4.724, 5.96, 19.74], [4.609, 7.008, 23.379], [6.335, 9.91, 20.142], [6.357, 2.908, 23.819], [6.399, 1.844, 19.698], [1.105, 3.219, 21.994], [9.856, 5.714, 23.758], [8.115, 8.468, 21.997], [9.733, 8.458, 18.509], [9.854, 4.338, 22.287], [9.856, 2.906, 23.815], [8.037, 7.319, 18.241], [8.163, 9.842, 18.303], [8.107, 5.874, 19.678], [2.856, 4.339, 22.287], [4.214, 0.67, 15.565], [2.863, 8.158, 23.808], [2.88, 8.599, 18.419], [9.863, 0.466, 23.766], [9.731, 3.313, 17.711], [2.842, 7.043, 19.72], [2.857, 2.907, 23.814], [2.862, 9.59, 22.283], [8.115, 0.492, 21.809], [4.61, 5.743, 21.802], [6.29, 7.163, 19.976], [1.108, 1.754, 23.386], [2.864, 0.466, 23.751], [9.804, 2.394, 15.848], [2.86, 9.895, 20.19], [9.804, 9.848, 20.196], [6.399, 3.266, 18.086], [6.359, 4.339, 22.289], [8.106, 3.215, 21.995], [1.106, 7.005, 23.386], [8.036, 2.072, 17.857], [0.764, 6.956, 18.025], [8.107, 5.742, 21.805], [1.025, 5.738, 19.697], [4.672, 7.363, 17.916], [5.032, 6.453, 15.419], [1.105, 0.496, 21.805], [2.612, 8.126, 16.487], [6.366, 9.591, 22.284], [6.445, 8.659, 18.489], [5.389, 5.112, 17.892], [0.004, 8.678, 14.806], [10.359, 7.545, 11.228], [10.428, 4.937, 16.155], [4.393, 9.259, 12.888], [4.081, 2.359, 15.577], [9.495, 1.87, 13.253], [8.177, 4.548, 18.072], [9.824, 4.58, 20.149], [9.485, 8.487, 16.306], [9.58, 0.98, 14.859], [2.713, 2.821, 16.628], [4.494, 2.664, 18.598], [0.98, 7.273, 14.563], [7.877, 8.909, 15.227], [8.036, 0.21, 15.085], [0.49, 10.392, 14.837], [4.543, 9.878, 18.257], [2.779, 3.256, 18.41], [9.067, 8.595, 13.838], [9.222, 4.451, 14.286], [6.535, 1.728, 10.854], [4.442, 9.101, 15.17]]}, "structure_after_r2SCAN": {"cell_angstrom": [10.5, 10.5, 29.0], "elements": "O O Si O O O O Si O O O Si O O O Si O Si Si O O O O O O O Si O Si Si O O O Si O O Si O Si O Si O O O O Si O O Si O Si O O O O Si O O Si O O Si Si O O Si Si O Si Si O O O O Hf O O O O O O O O O Hf Hf O Hf Hf O O Hf O Hf O O O Hf O Hf Hf O O O O O O Hf Hf O O O Hf Hf O O Hf O Hf O O Hf O O O Hf O O O O Hf Hf O Hf O O O Hf O O O O Hf Hf O Ge O O O Ge O O O O Ge O O O Ge O O O Ge O Pm Ge Pm", "tags": "10001001100001100100101100100110101011111001100111110011100001001111001122121112221222121112211211212121222122111212121122221221111222112111212111111111111111111111111", "positions_angstrom": [[6.419, 9.166, 9.823], [10.329, 9.98, 5.403], [3.38, 1.358, 6.106], [6.757, 5.049, 8.3], [0.942, 9.39, 9.705], [6.169, 8.656, 5.603], [4.841, 9.188, 7.785], [3.434, 8.645, 11.685], [3.418, 7.021, 11.425], [3.032, 5.545, 5.178], [8.821, 7.913, 5.479], [7.364, 7.682, 6.146], [7.902, 3.769, 6.331], [8.012, 7.216, 10.266], [3.214, 2.118, 10.562], [0.332, 0.782, 6.222], [10.494, 8.426, 7.511], [4.025, 2.161, 9.15], [10.331, 9.633, 8.601], [9.469, 2.91, 8.327], [9.418, 5.129, 10.107], [4.723, 3.605, 8.927], [3.81, 9.376, 10.234], [5.317, 0.993, 9.495], [10.488, 4.592, 6.623], [1.016, 7.548, 5.212], [10.067, 3.73, 9.639], [3.54, 8.05, 5.84], [9.413, 3.357, 6.767], [4.426, 5.786, 11.616], [7.864, 0.96, 11.139], [0.295, 0.471, 7.825], [10.034, 2.576, 10.82], [10.304, 8.426, 5.881], [5.381, 5.823, 12.869], [1.853, 0.997, 5.786], [0.53, 9.084, 11.238], [3.655, 4.361, 11.629], [3.754, 2.801, 12.051], [6.893, 3.404, 10.314], [9.384, 1.33, 11.695], [9.912, 2.078, 5.899], [6.963, 6.157, 5.843], [5.402, 5.744, 10.315], [1.0, 4.33, 9.068], [3.625, 4.202, 5.944], [1.872, 6.428, 7.344], [1.909, 9.081, 12.049], [7.713, 8.39, 9.245], [5.092, 2.77, 15.923], [5.949, 4.482, 9.528], [10.221, 10.458, 11.663], [3.558, 1.579, 7.713], [3.666, 2.724, 5.255], [2.592, 5.451, 16.02], [5.036, 9.722, 9.301], [3.148, 2.662, 13.521], [4.324, 0.111, 5.639], [2.386, 6.914, 5.86], [5.187, 4.408, 6.312], [7.48, 7.823, 7.746], [6.097, 6.247, 14.252], [4.714, 9.126, 6.184], [2.556, 3.998, 7.168], [6.739, 7.694, 14.019], [9.176, 6.441, 11.109], [4.028, 5.919, 16.509], [5.276, 2.121, 12.13], [6.7, 4.818, 6.689], [1.29, 4.928, 7.579], [6.967, 5.071, 14.824], [8.83, 9.577, 9.164], [5.766, 5.43, 23.424], [0.516, 8.184, 21.663], [0.946, 6.489, 15.751], [0.508, 5.456, 21.472], [9.316, 6.784, 19.577], [1.857, 1.537, 19.026], [0.558, 3.905, 18.025], [4.02, 8.186, 21.652], [4.019, 0.211, 21.467], [5.767, 0.18, 23.419], [0.457, 9.441, 17.933], [2.264, 5.432, 23.418], [9.269, 9.304, 21.961], [7.515, 1.467, 23.056], [2.417, 4.254, 19.62], [7.515, 6.716, 23.054], [0.418, 0.24, 19.433], [9.44, 1.563, 19.129], [8.842, 5.808, 12.503], [4.016, 1.469, 23.05], [4.015, 2.935, 21.661], [3.968, 0.583, 19.353], [5.748, 4.322, 19.786], [9.266, 7.869, 23.488], [6.043, 8.92, 16.123], [7.527, 0.555, 19.328], [5.764, 7.871, 23.475], [4.128, 5.73, 19.415], [4.016, 6.721, 23.045], [5.764, 9.628, 19.817], [5.764, 2.621, 23.485], [5.773, 1.566, 19.445], [0.512, 2.932, 21.66], [9.263, 5.427, 23.424], [7.522, 8.181, 21.663], [9.19, 8.24, 18.147], [9.261, 4.051, 21.954], [9.263, 2.619, 23.481], [7.467, 7.119, 17.866], [7.615, 9.617, 18.002], [7.49, 5.685, 19.337], [2.263, 4.052, 21.954], [3.414, 0.564, 15.216], [2.27, 7.871, 23.475], [2.261, 8.383, 18.126], [9.27, 0.179, 23.433], [9.08, 3.113, 17.808], [2.277, 6.794, 19.46], [2.264, 2.62, 23.481], [2.269, 9.304, 21.95], [7.522, 0.205, 21.476], [4.017, 5.456, 21.468], [5.724, 6.912, 19.62], [0.514, 1.468, 23.053], [2.271, 0.18, 23.417], [9.314, 2.494, 15.832], [2.263, 9.641, 19.856], [9.24, 9.523, 19.876], [5.783, 3.039, 17.836], [5.766, 4.052, 21.955], [7.513, 2.928, 21.661], [0.513, 6.718, 23.052], [7.458, 1.871, 17.717], [0.435, 6.882, 17.681], [7.514, 5.455, 21.472], [0.501, 5.551, 19.318], [4.067, 7.148, 17.636], [4.81, 6.5, 15.252], [0.512, 0.209, 21.472], [2.186, 8.208, 16.15], [5.773, 9.304, 21.95], [5.883, 8.452, 18.139], [4.623, 4.839, 17.554], [-0.402, 8.921, 14.54], [10.317, 7.632, 11.228], [10.06, 5.188, 15.585], [4.397, 9.064, 12.843], [3.537, 2.244, 15.31], [9.191, 1.9, 13.218], [7.512, 4.381, 17.776], [9.21, 4.29, 19.754], [9.027, 8.389, 15.958], [9.119, 1.058, 14.867], [2.208, 2.829, 16.334], [3.897, 2.401, 18.336], [0.621, 7.625, 14.115], [7.479, 8.985, 15.002], [7.573, 0.312, 15.166], [0.083, 10.571, 14.959], [3.976, 9.666, 17.917], [2.2, 3.041, 18.113], [8.694, 9.188, 13.557], [8.835, 4.284, 14.107], [6.426, 1.827, 10.885], [4.012, 9.063, 15.05]]}, "notes_on_the_results": {"known_limit": "Where our DFT code holds a lanthanide's 4f shell in the core, it uses pslibrary's PAW files with an added f projector. That projector was set by agreement with VASP, so a repeat in VASP isn't wholly independent. "}, "run_times": ["melt and quench of 2 cells with the learned potential PET-MAD, 64 runs (167 atoms): 2,065 to 4,726 s each on 4 vCPUs (AMD EPYC, Intel Xeon).", "r²SCAN relaxation in our DFT code, 127 runs (167 atoms): 105 to 1,175 s each on 16 vCPUs (AMD EPYC, Intel Xeon).", "HSE06 single point in our DFT code, 4 runs (167 atoms): 451 to 855 s each on 16 vCPUs (AMD EPYC)."]}